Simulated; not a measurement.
{"formula": "CdMn2SnCl8", "space_group": "P2/m", "property": "magnetic ground state among collinear orders", "method": {"name": "r²SCAN+U+rVV10 (U = 1.7 eV on Mn)", "program": "dft", "known_error": "On oxides and halides with a U in our tests, it told rightly whether a magnet has a net moment or is an antiferromagnet in 158 of 184, missed measured ordered moments by 0.3 μB on average, and gave an order to 10 of 11 that really have none. Its competing phases and elements may have used any of our builds. Put on one zero, their energies agreed within 0.13 meV per atom in nine of ten, but about one magnetic run in fifty ended in another state."}, "notes": ["The moments are spins alone, and a site's is that within a sphere whose radius is about 0.4 of its atom's shortest bond.", "A label such as Cl1 counts that element's sites, in the structure's order.", "The values with spin–orbit coupling rest on a further run, with no atom moved and the spins started along c. All the others leave it out.", "In our tests on five chlorides and bromides, the gap in r²SCAN with a U was up to 1.5 eV too narrow."], "caution": "Some of these results are doubtful; see the notes after them.", "values": {"magnetic_order": "antiferromagnetic", "kind_of_order_is_decided_in_this_method": true, "net_moment_μB_per_formula_unit": 0.0, "site_moments_μB": {"Mn": [4.5, -4.5], "Cl1": [0.04, -0.04], "Cl2": [0.04, -0.04]}, "with_spin_orbit": {"sizes_of_spin_moments_μB": {"Mn": 4.5}}, "without_it_on_the_same_k_points": {"sizes_of_spin_moments_μB": {"Mn": 4.5}}, "list_of_orders": [{"order": "the ground state's order (spins opposed in none of the Mn–Mn pairs at 3.79 Å, none at 4.00 Å, none at 5.98 Å and all at 6.32 Å)", "energy_meV_per_magnetic_atom": -1.7}, {"order": "spins opposed in none of the Mn–Mn pairs at 3.79 Å, none at 4.00 Å, all at 5.98 Å and none at 6.32 Å", "energy_meV_per_magnetic_atom": -1.7}, {"order": "spins opposed in none of the Mn–Mn pairs at 3.79 Å, none at 4.00 Å, all at 5.98 Å and all at 6.32 Å", "energy_meV_per_magnetic_atom": -1.4}, {"order": "spins opposed in none of the Mn–Mn pairs at 3.79 Å, all at 4.00 Å, all at 5.98 Å and all at 6.32 Å", "energy_meV_per_magnetic_atom": -1.3}, {"order": "spins opposed in all of the Mn–Mn pairs at 3.79 Å, none at 4.00 Å, all at 5.98 Å and none at 6.32 Å", "energy_meV_per_magnetic_atom": -1.2}, {"order": "parallel spins", "energy_meV_per_magnetic_atom": 0}]}, "structure": {"cell": {"a": 5.982, "b": 7.797, "c": 6.317, "beta": 90.38}, "sites": [["Cd", "1a", 0, 0, 0], ["Mn", "2l", 0.5, 0.2432, 0.5], ["Sn", "1b", 0, 0.5, 0], ["Cl", "2m", 0.2645, 0, 0.6551], ["Cl", "2n", 0.276, 0.5, 0.6401], ["Cl", "4o", 0.2565, 0.2338, 0.1697]], "relaxed_in": "r²SCAN+U+rVV10 (U = 1.7 eV on Mn)", "starting_structure": "a calculated one from the Alexandria database"}, "ground_state": {"method": "r²SCAN+U+rVV10", "program": "dft", "energy_above_hull_meV_per_atom": 45}, "notes_on_the_results": {"notes": ["By their coarse meshes of k-points, the list's energies can be several meV off.", "Spins are parallel out to 5.98 Å, and opposed in all of the Mn–Mn pairs at 6.32 Å and in none at 7.08 Å. The spins form alternating (001) layers, 6.3 Å apart.", "This is the lowest state found from 16 collinear starts. The list's distances and energies, per Mn, are from rougher runs with fewer k-points, on the structure relaxed from parallel spins. With the full k-points, and relaxed only where that promised a gain, this state lies 1.7 meV per Mn below parallel spins. Relaxing this order promised next to no gain, so its structure is the one to which the parallel start relaxed. The list leaves out further states, from −1.0 up."]}}